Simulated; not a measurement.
{"step": "Al(CH3)3Br* → Al(CH3)2Br* + CH3*", "face": "Al₃Ti(110)", "about": "Part of a network of reactions for the thermal atomic layer deposition of Al3Ti on itself. The slab was cut from the crystal at rev-vdW-DF2's lattice (a = 3.833, c = 8.610 Å), and is 8.1 Å thick, with its lowest 57% of atoms held and Al outermost. In rev-vdW-DF2 it had the lowest surface energy of 23 endings of 9 low-index faces that aren't polar, each in its smallest cell, at chemical potentials midway between those of the film's equilibria with its two neighbouring solids. In rev-vdW-DF2's tests of this slab with Cl, CO and an adatom, a finer k-mesh than the energies' moved an energy of adsorption by up to 0.03 eV (1.9%), a wider cell (where the site was the same) by 0.007 eV (0.5%), and more held layers by 0.07 eV (4.5%), where the percentages are of those energies' mean size.", "method": "Plane-wave PAW DFT in our DFT code. rev-vdW-DF2 made the structures and vibrations, from starts that learned potentials proposed, and r²SCAN+rVV10, optB88-vdW and RPBE are single points on those structures. optB88-vdW is close kin to rev-vdW-DF2, so their agreement shows little, and RPBE has no dispersion, so it binds large fragments too weakly. A star marks what is adsorbed. Each fragment is alone in its cell on a clean face, where a film that grows is crowded and rough. Energies are electronic, with no zero-point energy unless they say so. The slab is Al66Ti18, with its lowest 48 atoms held, in a cell of 1.40 nm² by 27.5 Å, with a dipole correction. Its k-mesh is 2×2 shifted for structures and 3×3 shifted for energies, which are extrapolated from a Gaussian smearing of 0.2 eV. Each energy had a search for lower electronic states. rev-vdW-DF2's also tested for a magnet, and the other methods have spin only where it found one. Wavenumbers are with the slab held still, so by the reduced mass the stretch of a bond to one of its atoms is too low, by up to about half where that atom is much the lighter. Reactants and products are each at their lowest found, and apart, from runs that aren't among those timed here. Atoms count as bonded within 1.22 times the sum of their covalent radii plus 0.1 Å, and hollows of different stacking aren't told apart.", "search": "The learned potential PET-MAD began 18 scans and 40 guesses with the bonds half made, and refined the lowest, which it also tried at 24 other places. Another learned potential climbed from 32 copies of the lowest tops. DFT tried 3 of the lowest paths, and a lower one may exist. Moves between sites and conformers are taken to be faster than the step. One calculator jumped between all these structures, which is the likely cause of any warning on its trajectory's energy.", "known_errors": ["Against 15 barriers of small molecules on Ru, Rh, Ir and NiAl, derived from measurements (three are those of functionals that match molecular beams, one of them RPBE), the mean absolute error was 0.41 eV (46% of the mean size) in rev-vdW-DF2, 0.50 (55%) in r²SCAN+rVV10, 0.35 (39%) in optB88-vdW and 0.16 (18%) in RPBE. On average rev-vdW-DF2 put the 7 from the gas 0.56 eV (77%) too low, the 5 splittings on the surface 0.29 eV (31%) too low and the 3 recombinations 0.28 eV (22%) too high. In rev-vdW-DF2, 29 differences between them of over 0.2 eV (0.87 on average) were 58% off, and 86% had the right sign. So rev-vdW-DF2 missed our pass mark (0.2 eV and 25%, with differences under 50% off and 85% right in sign). RPBE met it. Trends between faces are barely tested. No measured case had a halogen, a precursor or a large ligand, or was on Mo or a silicide.", "In all 26 whole reactions that were checked against tabulated enthalpies (of metal halides, carbonyls and RuO₄), all four methods put the way from the gaseous precursor to the film too far uphill, by a mean 1.6 to 1.9 eV a molecule (47% to 57% of the mean size). Their spread doesn't show this error, and how it's shared among the steps is unknown.", "A random 162 steps were searched again on PET-MAD alone, about three times as hard and from another seed. In rev-vdW-DF2 its top was over 0.1 eV lower (about 14% of a typical barrier) in 24, and that much higher in 11. Only 10 of the lower ones were converged saddles that lead to the products, and those were at most 0.5 eV lower.", "As a test of the program alone, VASP made r²SCAN+rVV10 single points on the same structures for 1099 steps of smaller fragments without spin. Its barriers differed from our DFT code's by a mean 0.004 eV (0.6% of their mean size), and by at most 0.03."], "outcome": "On the lowest proposed path DFT couldn't converge this step's saddle, so the barrier is only an estimate, which may be too high or too low. The top is no stationary point: DFT relaxed it with its reacting coordinates held where PET-MAD's path was highest, and with springs on any other bond within the adsorbate that was about to part. ", "reaction_energy_eV": {"rev-vdW-DF2": -0.34, "r²SCAN+rVV10": -0.34, "optB88-vdW": -0.24, "RPBE": -0.17, "range": "0.17 eV, 62% of their mean size (0.10 eV without RPBE)", "signs": "agree"}, "in_rev-vdW-DF2": {"apart": {"Al(CH3)3Br*": "Br to 1 Al", "Al(CH3)2Br*": "Al to 4 Al and 1 Ti; Br to 2 Al", "CH3*": "C to 1 Al"}, "at_the_top": {"bonds_to_the_slab_Å": {"Br2–Al(s)": [2.95], "C7–Al(s)": [2.02]}, "own_bonds_Å": {"Al1–Br2": 2.34, "Al1–C3": 1.95, "Al1–C11": 1.95}, "bader_charge_e": -0.77, "bader_charges_e": {"Al1": 2.22, "Br2": -0.81, "C3": -0.76, "C7": -0.68, "C11": -0.74}, "work_function_eV": {"clean": 4.3, "with_it": 3.89}, "largest_move_of_a_slab_atom_Å": 0.29, "wavenumbers_cm-1": "15i 23 28 41 47 66 87 104 120 130 132 141 153 161 315 449 556 578 584 625 637 683 709 721 1135 1179 1187 1390 1391 1395 1400 1402 1403 2898 2912 2933 2976 2981 2984 3003 3010 3027", "structure_Å": "Al1 0.00 0.00 3.90; Br2 0.69 2.02 2.94; C3 -1.83 -0.52 3.52; H4 -1.94 -0.73 2.44; H5 -2.54 0.30 3.75; H6 -2.14 -1.42 4.07; C7 0.74 -3.08 2.29; H8 -0.21 -2.84 2.79; H9 0.97 -4.14 2.51; H10 1.55 -2.49 2.75; C11 1.36 -0.72 5.09; H12 1.12 -1.74 5.44; H13 1.50 -0.07 5.97; H14 2.33 -0.76 4.57; Al(s) 0.68 1.48 0.04; Al(s) 0.69 -2.85 0.29"}}, "notes": ["Past the top further bonds part, to give Al(CH3)Br* + 2 CH3*, so the path doesn't end at the equation's products, and any backward rate follows only from detailed balance."], "run_times": ["a search for a fragment's poses with the learned potential PET-MAD (98 atoms): 577 s on 16 vCPUs (AMD EPYC).", "a search for a step's saddles with the learned potential PET-MAD (98 atoms): 1,499 s on 16 vCPUs (AMD EPYC).", "rev-vdW-DF2 search for a saddle and its ends in our DFT code, with the learned potential PET-MAD choosing the steps, 2 runs (98 atoms): 210 to 4,493 s each on 16 vCPUs (Intel Xeon).", "rev-vdW-DF2 relaxation of a slab in our DFT code (84 atoms): 22 s on 16 vCPUs (AMD EPYC).", "rev-vdW-DF2 single point on a slab in our DFT code, with a search for lower electronic states, 3 runs (84 to 98 atoms): 15 to 314 s each on 16 vCPUs (AMD EPYC, Intel Xeon).", "r²SCAN+rVV10 single point on a slab in our DFT code, with a search for lower electronic states, 2 runs (84 to 98 atoms): 85 to 122 s each on 16 vCPUs (AMD EPYC).", "optB88-vdW single point on a slab in our DFT code, with a search for lower electronic states, 2 runs (84 to 98 atoms): 29 to 75 s each on 16 vCPUs (AMD EPYC).", "RPBE single point on a slab in our DFT code, with a search for lower electronic states, 2 runs (84 to 98 atoms): 21 to 42 s each on 16 vCPUs (AMD EPYC, Intel Xeon).", "searches for saddles and their ends with a learned potential, and not DFT (98 atoms): 33 s on one shared H100.", "rev-vdW-DF2 force constants of an adsorbate by finite differences in our DFT code, 3 runs (98 atoms): 401 to 1,077 s each on 16 vCPUs (AMD EPYC, Intel Xeon)."]}